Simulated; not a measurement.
{"film": "Ti5Si3", "face": "Ti₅Si₃(0001)", "precursor": "Ti(N(CH3)2)2Cl2", "co_reactants": ["Si3H8"], "about": "A calculated cycle of thermal atomic layer deposition (ALD), in growth on one face of the film itself, so it says nothing of nucleation on another material. Its values are calculated, and use a measurement only where they say so. The precursor and the process may never have been tried, and volatility wasn't calculated. * marks an adsorbed species, (g) a gas and (s) a solid. Formulas show which atoms are joined, and no multiple bonds.", "caveat": "In rev-vdW-DF2's tests of this slab with Cl, CO and an adatom, a finer k-mesh than the energies' moved an energy of adsorption by up to 0.005 eV (0.2%), and more held layers by 0.08 eV (3.8%), where the percentages are of those energies' mean size. The moments lie in the slab's held underside, and the calculated crystal has none. They vary by a few μB a cell with the method and the k-mesh, at little cost in energy. r²SCAN+rVV10 would make the clean slab a stronger magnet, and 10 meV an atom lower than without spin, but that state isn't used.", "series": ["Thermal ALD on Ti₅Si₃(0001) with Si3H8, in which the metal's precursor changes", "Thermal ALD on Ti₅Si₃(0001) from Ti(N(CH3)2)2Cl2, in which the co-reactant changes", "Thermal ALD from Ti(N(CH3)2)2Cl2 and Si3H8, in which the film or its face changes"], "conditions": "Ti(N(CH3)2)2Cl2 at 10 Pa for 2 s, then Si3H8 at 100 Pa for 10 s, each followed by 5 s in vacuum.", "method": {"slab": "The slab was cut from the crystal at rev-vdW-DF2's lattice (a = 7.444, c = 5.105 Å), and is 7.7 Å thick, with its lowest 53% of atoms held and Si and Ti outermost. In rev-vdW-DF2 it had the lowest surface energy of 13 endings of 3 low-index faces that aren't polar, each in its smallest cell, at chemical potentials midway between those of the film's equilibria with its two neighbouring solids. It's a magnet in rev-vdW-DF2, with up to 0.3 μB on an atom, and the learned potentials that proposed its structures take no spin.", "dft": "Plane-wave PAW DFT in our DFT code. Each adsorbed fragment and each step was calculated alone on a slab about 11 to 14 Å wide. Learned potentials proposed poses and paths, and rev-vdW-DF2 gave the structures and the adsorbates' harmonic vibrations. r²SCAN+rVV10, optB88-vdW and RPBE are single points on those. optB88-vdW is close kin to rev-vdW-DF2, so their agreement shows little. RPBE has no dispersion, and can leave a molecule unbound on those structures, which acts as a false barrier to its landing, so its kinetics means little for bulky precursors. r²SCAN+rVV10 would make this slab a magnet, so for states with a moment it ran without spin, and rev-vdW-DF2's change with spin was added. ", "network": "The steps were listed by rule: the loss of each ligand, the scissions of small fragments, chosen transfers of H and of ligands, and the ways to volatile products. A step outside that list may be faster. A metal complex or silane that any of our cycles doses is taken only in the pose in which it lands, even where a step makes it on the face. Some have a form that is lower by 0.2 to about 2 eV, so such a step can be far too slow. A larger ligand breaks down only by the one or two routes that a rough search with the learned potential PET-MAD found easiest, and takes H in one order. That choice matters: for one Ru precursor, adding other cycles' carbon fragments cut the growth 7 to 600 times, and the precursor's own deposition thousands of times.", "rates": "Harmonic transition-state theory, on the adsorbates' own modes less a saddle's lowest, with those under 50 cm⁻¹ raised to that, and ideal gases with their full entropy. There's no tunnelling, and equivalent paths count once. Diffusion and a molecule's landing in its adsorbed state are assumed to have no barrier. An atom joins or leaves a solid, with no barrier, as a bare adatom. On a flat face a lone one usually lies well above the solid, so the last ligand may leave more easily at a real step or island. A metal atom can also do so with one of the face's O, as at a kink, and in a further run with one halogen. Either can give etching, which may or may not be real. Where DFT's layers of a compound film's own elements, or of Al or Zn, gather into islands, atoms also pass straight between those and the solids, which can speed etching as well as growth, though a step's values are a lone adatom's. Other atoms first have to leave theirs.", "simulation": "Our own mean-field rate equations, with 15 sites a nm² and nothing fitted to measurements, ran from the clean face for up to 100 cycles. Residues can go on building up for thousands, so even a growth that isn't marked as still changing may later fall, or stop. By-products never return, one with a metal, Si or B but no C or H leaves no faster than its vapour pressure in that functional allows (where it isn't also a reactant, and the calculated solids and 100 Pa of O2 can make it up; RPBE's is often many powers of ten above the others', and can give false etching), and the face keeps its structure. In a cycle, residues stay on top and block the face, and a solid that their chemical potentials favour is only noted. The precursor was also run by itself, on the steps that all its cycles on this face share, and once more with its metal's carbides, nitrides, oxides and phosphides free to grow and one atomic layer of the film within reach. Any carbon of its own can also become graphite, with no barrier, in a third such run, and in no other. In those three its own O, and its N except on a nitride, are crowded as its other fragments are. No other solid has a surface of its own, so the model can miss the growth of an oxide that ends a real window. The cycles ended sooner only where they repeated exactly, or were very slow to integrate. Any others are marked as still changing if their deposit varied by over 5% plus 0.005 atoms a nm² in the last 30, unless they swing. A swing's mean can depend on the time steps. The metal and each calculated compound of the film's two elements can grow, with no barrier to nucleation or to mixing, though a bare metal atom reaches a compound only through its pure solid, and one atomic layer of the earlier film can react in each cycle, or in the whole of a reactant's run by itself. Many windows rest on that depth. Si or B that nothing takes up stays adsorbed, so its dose limits itself by assumption. Bare foreign adatoms that are under 1e-20 a site name no solid, unless the face also holds islands of them, or bare carbon chains.", "crowding": "A fragment's binding weakens as in DFT's layers of it, or of one with the same two or more atoms other than H, and steeply beyond the densest, which a small cell can make too sharp for a large ligand. Any other, and NH3, is raised by the layer's spreading pressure times its van der Waals footprint, and if it's volatile by at most its binding. Any attraction in DFT's layers is left out, unless single atoms gather into islands. A gas with a calculated vapour pressure counts as volatile above 1e-4 Pa, a sharp switch that can itself start or stop the growth. Only this cycle's own layers lend their curves, so another cycle on this face may crowd the same fragment differently. A molecule that may lie on top of the layer takes almost no room, so one that evaporates slowly can pile up past a layer. A metal complex's saddle is raised as its reactants are, and any other by the mean of its two sides. There are no hydrogen bonds between unlike species, so NH3 and H2O are hindered too much. In 5678 of our rev-vdW-DF2 calculations of a fragment or a saddle in a layer of another, made after this rule was chosen, the mean rise was 0.52 eV, and 0.80 eV by this rule, whose mean error was 0.50 eV (77% of the rises' mean size). 40% of those layers were of O, CO, Cl or F, and 75% on pure metals. A full layer can jam, since a step's products need their whole size in it, which can give a false lack of growth. Growth can be very sensitive to those sizes: making one residue 7% smaller cut one cycle's a hundredfold, and giving fragments that differ only in H their own sizes, in place of one, moved some onsets by over 200 K, in several functionals alike. The model also assumes that H crowds only H, that bare metal atoms crowd only each other, that a co-reactant's own O, N, halogen, Si, B, Al or Zn species crowd only each other (but for O beside a halide or oxide precursor), and that all the rest crowd each other. In DFT's layers those groups do crowd each other. The assumption stands in for a real layer's defects and for reactions on top of it, so the groups' amounts can add up to more than a real face holds. One further run has a single group. Where a layer was calculated in two cells, and its lone fragment binds more strongly in the wider one than in the narrower, that gain is left out, as is any smaller repulsion."}, "checks_against_measurements": ["This model missed our pass mark against published processes (70% of each outcome right, and temperatures within 50 K, better than guessing their median and 75% in order). So did an earlier version, whose cases guided its changes. It ran at its own doses, on flat faces, and is fitted to no case, but wasn't built blind to any. Growth counted, self-limited or not, at any temperature that the paper tried, unless one foreign solid stayed favoured. The figures are rev-vdW-DF2's. Its new cases are too few for a pass. Of 6 processes that grew the metal, it grew it in 3, but all of those are just old cases with one more dose. In 6 that grew an oxide or a nitride, it grew no metal, but nothing else either. For 7 precursors, its temperatures of decomposition were a mean 219 K from the published ones (42% of the absolute temperature; +162 K with its sign), or 120 K (23%; +40 K) if their carbon can become graphite, against 85 K for guessing their median. Many of the published ones are only upper bounds, and one is disputed. On the old cases, which are no test of the changes, it grew the metal in 19 of the 24 that did (RPBE in 4, and rev-vdW-DF2 in 2 if every adsorbate crowds every other), and wrongly in 3 of the 11 that didn't. It was off by 78 K (16%; +58 K) in 18 lowest reported temperatures of growth, against 47 K for guessing, and by 267 K (50%; +255 K) in 8 of decomposition, or 126 K (24%; +37 K) with graphite, against 86 K. Temperatures outside 50 to 650 °C count as those ends, and without graphite 9 of the 15 precursors didn't decompose below 650 °C. Most of the processes that grew the metal burn the ligands of Ru, Rh or Ir, and none confirms the model's growth from a chloride, or of a silicide or an aluminide.", "The model also missed our pass mark on published processes for Co, Cu, Ni, Pt, W and four nitrides, with no silicide or aluminide among them. They were listed beforehand, but the model was then changed after runs on closely related cycles, and a few weren't calculated. In rev-vdW-DF2 it grew the metal in 13 of 15 that did (7 if every adsorbate crowds every other, and 4 in RPBE), though two of those were only a Cu precursor's own decomposition. The count stayed at 13 until more of nitrogen's steps were added, which made it 14, but that came after these results had been seen, so the gain is no test. It grew the metal in just 2 of 12 more that had been set aside as poorer tests. It grew a conducting nitride in 2 of 10 that did, and only from 450 °C. Of 28 that gave an oxide, another nitride or nothing, it wrongly grew the conductor in 11 (4 with that crowding), and nothing in 14. With O₂ or O₃ as the only co-reactant, all 12 processes of Co, Cu, Ni and W really gave oxides, but it gave the metal in 7. It was off by a mean 122 K (23% of the absolute temperature; +89 K with its sign) in 11 lowest reported temperatures of growth, most of all on the nitrides, against 79 K for guessing their median. In 11 temperatures of decomposition, many only bounds and none on Cu or Ni, it was off by 264 K (51%; +264 K), or 135 K (26%; +84 K) with graphite, against 66 K. Those figures count as 650 °C the 2 that didn't grow below that, and the 7 that didn't decompose (1 with graphite).", "Against the tabulated enthalpies of 26 whole reactions of 12 precursors (halides, carbonyls and RuO₄), for each molecule of precursor, the mean absolute error was 1.57 eV (47% of the mean size) in rev-vdW-DF2, 1.59 (47%) in r²SCAN+rVV10, 1.94 (57%) in optB88-vdW and 1.76 (52%) in RPBE. Every one was too far uphill in every method, so the methods' spread doesn't show this error. VASP repeated three of them in all but RPBE, and was a further 0.05 to 0.36 eV uphill (2% to 13% of the error). In rev-vdW-DF2, 93 differences between them of over 0.3 eV (5.1 on average) were 15% off, and 95% had the right sign. So rev-vdW-DF2 missed our pass mark (0.5 eV and 15%). For 3 that burn two precursors' ligands, the mean absolute error was 5.53 eV (8.9% of the mean size) in rev-vdW-DF2, 4.46 (7.1%) in r²SCAN+rVV10, 5.67 (9.1%) in optB88-vdW and 4.88 (7.8%) in RPBE. So rev-vdW-DF2 missed our pass mark (the same).", "Against 15 barriers of small molecules on Ru, Rh, Ir and NiAl, derived from measurements (three are those of functionals that match molecular beams, one of them RPBE), the mean absolute error was 0.41 eV (46% of the mean size) in rev-vdW-DF2, 0.50 (55%) in r²SCAN+rVV10, 0.35 (39%) in optB88-vdW and 0.16 (18%) in RPBE. On average rev-vdW-DF2 put the 7 from the gas 0.56 eV (77%) too low, the 5 splittings on the surface 0.29 eV (31%) too low and the 3 recombinations 0.28 eV (22%) too high. In rev-vdW-DF2, 29 differences between them of over 0.2 eV (0.87 on average) were 58% off, and 86% had the right sign. So rev-vdW-DF2 missed our pass mark (0.2 eV and 25%, with differences under 50% off and 85% right in sign). RPBE met it. Trends between faces are barely tested. No measured case had a halogen, a precursor or a large ligand, or was on Mo or a silicide.", "Against 9 binding energies of H, O and small molecules on Ru, Rh and Ir, derived from measurements, the mean absolute error was 0.33 eV (29% of the mean size) in rev-vdW-DF2, 0.49 (43%) in r²SCAN+rVV10, 0.33 (29%) in optB88-vdW and 0.29 (25%) in RPBE. In rev-vdW-DF2, all of them were too strong. RPBE's error is mostly that of NH₃ and two alkanes, which it binds too weakly or not at all. In rev-vdW-DF2, 7 differences between them of over 0.2 eV (0.61 on average) were 25% off, and 100% had the right sign. So rev-vdW-DF2 missed our pass mark (0.2 eV and 25%, with differences under 50% off and 85% right in sign). Trends between faces are barely tested. No measured case had a halogen, a precursor or a large ligand, or was on Mo or a compound."], "this_network": {"fragments": 81, "steps": {"with a saddle": 117, "with no saddle on their lowest proposed path": 9, "with an estimated top": 6, "dropped, since a fragment of theirs falls apart by itself": 2, "left out for want of a value": 1}, "layers": 18, "left_out": ["SiH3SiH2SiH2* → SiH2SiH2* + SiH3*"]}, "how_steps_are_given": "All are for the bare face, and count from reactants that lie apart, so crowding changes them. A rate is the constant times each reactant's coverage, and a landing's is for one site at its dose's pressure. The bonds and the prefactor are rev-vdW-DF2's, and the prefactor goes with the electronic barrier at 300 °C. The lists of fastest steps rank only scissions, chosen transfers and desorption, and not additions or most other reverse steps, which may be faster.", "cycle": {"simulation": "rev-vdW-DF2's at 250 °C", "outcome": "unlimited growth, off the film's composition, with solid SiC favoured", "its last cycle's balance for each Ti atom, to two figures, without traces but with side reactions, which an endless supply of gas can make huge": "1.6 Ti(N(CH3)2)2Cl2(g) + 1.4 Si3H8(g) → TiSi2(s) + 0.6 TiCl4(g) + 0.12 SiH3N(CH3)2(g) + 0.12 SiH2Cl2(g) + 3.1 CH3NCH2(g) + 0.55 SiH3Cl(g) + 3.1 H2(g) + 1.5 SiH4(g)", "route": "One closed route along that cycle's net flows, for one unit of TiSi2. Others run beside it, so its net reaction needn't be the balance.", "net": {"reaction": "2 Ti(N(CH3)2)2Cl2(g) + Si3H8(g) → TiSi2(s) + TiCl4(g) + 4 CH3NCH2(g) + 4 H2(g) + SiH4(g)", "electronic energy, and free energy at 200, 300 and 400 °C with each gas at 1 bar, in eV": {"rev-vdW-DF2": [5.31, 0.41, -0.43, -1.28], "r²SCAN+rVV10": [6.07, 1.17, 0.33, -0.52], "optB88-vdW": [5.77, 0.87, 0.02, -0.83], "RPBE": [4.76, -0.14, -0.98, -1.83]}, "agreement": "The functionals disagree on the sign at 300 °C, where they differ by up to 1.31 eV, or 298% of its mean size.", "by_other_methods": {"about": "Enthalpy at 298 K, partly from measurement. The gases and the solid's free atoms are in each method, in Gaussians, with rev-vdW-DF2's vibrations. It has no spin–orbit coupling, whose lowering of a heavy atom would put deposition further downhill. No rate or simulation uses it. Against the tabulated enthalpies of 12 reductions of gaseous halides and oxides by H₂, the mean absolute error was 0.46 eV (20% of the mean size) in ωB97M-V, 0.55 (23%) in ωB97M(2) and 0.35 (15%) in CCSD(T). So ωB97M-V missed our pass mark (0.5 eV and 15%). On the 26 reactions by which the slabs' methods were checked, the mean absolute error was 0.72 eV (21% of the mean size) in ωB97M-V, 0.85 (25%) in ωB97M(2) and 0.32 (9.4%) in CCSD(T). On the 3 that burn ligands, the mean absolute error was 1.68 eV (2.7% of the mean size) in ωB97M-V, 1.68 (2.7%) in ωB97M(2) and 0.32 (2.1%) in CCSD(T) (on the 1 that gave a value). No scored case had Rh or Ir.", "enthalpy_at_25_°C_eV": {"CCSD(T)": 4.54, "ωB97M-V": 4.04, "ωB97M(2)": 4.47}}}, "doses": [{"dose": "Ti(N(CH3)2)2Cl2", "sum": "2 Ti(N(CH3)2)2Cl2(g) + 2 Si* → TiSi2(s) + TiCl4(g) + 4 CH3NCH2(g) + 4 H*", "steps": [{"step": "Ti(N(CH3)2)2Cl2(g) → Ti(N(CH3)2)2Cl2*", "times": "2", "rev-vdW-DF2": [-3.4, 0.0, 3.7, 3.7, 3.7], "r²SCAN+rVV10": [-3.68, 0.0, 3.7, 3.7, 3.7], "optB88-vdW": [-3.46, 0.0, 3.7, 3.7, 3.7], "RPBE": [-1.18, 0.0, 3.7, 3.7, 3.7]}, {"step": "Ti(N(CH3)2)2Cl2* → Ti(CH3NCH2)(N(CH3)2)Cl2* + H*", "times": "4", "rev-vdW-DF2": [-1.22, 0.47, 9.4, 10.0, 10.5], "r²SCAN+rVV10": [-1.22, 0.6, 8.1, 8.9, 9.6], "optB88-vdW": [-1.1, 0.59, 8.2, 9.0, 9.6], "RPBE": [-0.89, 0.71, 6.9, 8.0, 8.7], "bonds_at_the_saddle": "C–H 1.48 Å", "log10_prefactor": 14.2}, {"step": "Ti(CH3NCH2)(N(CH3)2)Cl2* → Ti(N(CH3)2)Cl2* + CH3NCH2*", "times": "4", "rev-vdW-DF2": [-1.07, 0.08, 12.0, 12.1, 12.2], "r²SCAN+rVV10": [-1.1, 0.09, 11.8, 11.9, 12.1], "optB88-vdW": [-0.98, 0.1, 11.8, 11.9, 12.0], "RPBE": [-0.96, 0.06, 12.1, 12.2, 12.3], "bonds_at_the_saddle": "Ti–N 2.65 Å", "log10_prefactor": 12.8}, {"step": "Ti(N(CH3)2)Cl2* → TiCl2* + N(CH3)2*", "times": "2", "rev-vdW-DF2": [-0.04, 0.58, 6.6, 7.6, 8.4], "r²SCAN+rVV10": [-0.03, 0.66, 5.8, 7.0, 7.8], "optB88-vdW": [0.09, 0.6, 6.4, 7.5, 8.2], "RPBE": [0.21, 0.56, 6.9, 7.9, 8.6], "bonds_at_the_saddle": "Ti–N 3.43 Å", "log10_prefactor": 12.8}, {"step": "Ti(N(CH3)2)Cl2* + N(CH3)2* → Ti(N(CH3)2)2Cl2*", "times": "2", "rev-vdW-DF2": [1.01, 1.54, -3.9, -1.0, 1.0], "r²SCAN+rVV10": [0.99, 1.66, -5.2, -2.1, 0.1], "optB88-vdW": [0.83, 1.45, -2.9, -0.2, 1.7], "RPBE": [0.8, 1.43, -2.7, 0.0, 1.8], "bonds_at_the_saddle": "Ti–N 2.70 Å", "log10_prefactor": 12.5}, {"step": "CH3NCH2* → CH3NCH2(g)", "times": "4", "rev-vdW-DF2": [2.88, 2.88, -12.1, -6.9, -3.2], "r²SCAN+rVV10": [3.06, 3.06, -14.1, -8.5, -4.6], "optB88-vdW": [2.79, 2.79, -11.2, -6.1, -2.6], "RPBE": [1.59, 1.59, 1.5, 4.4, 6.4], "log10_prefactor": 18.4}, {"step": "TiCl2* → TiCl* + Cl*", "rev-vdW-DF2": [-0.51, 0.35, 9.0, 9.6, 10.1], "r²SCAN+rVV10": [-0.51, 0.39, 8.6, 9.3, 9.8], "optB88-vdW": [-0.47, 0.33, 9.1, 9.7, 10.2], "RPBE": [-0.37, 0.38, 8.7, 9.4, 9.8], "bonds_at_the_saddle": "Ti–Cl 2.83 Å", "log10_prefactor": 12.7}, {"step": "TiCl* → Ti* + Cl*", "rev-vdW-DF2": [-0.4, 0.46, 7.8, 8.6, 9.2], "r²SCAN+rVV10": [-0.39, 0.51, 7.3, 8.2, 8.9], "optB88-vdW": [-0.36, 0.46, 7.8, 8.6, 9.2], "RPBE": [-0.2, 0.54, 7.0, 8.0, 8.7], "bonds_at_the_saddle": "Ti–Cl 2.94 Å", "log10_prefactor": 12.7}, {"step": "TiCl2* + Cl* → TiCl3*", "rev-vdW-DF2": [0.57, 0.94, 3.1, 4.8, 6.0], "r²SCAN+rVV10": [0.56, 0.98, 2.7, 4.5, 5.8], "optB88-vdW": [0.53, 0.9, 3.5, 5.2, 6.4], "RPBE": [0.45, 0.88, 3.7, 5.4, 6.5], "bonds_at_the_saddle": "Ti–Cl 2.91 Å", "log10_prefactor": 13.1}, {"step": "TiCl3* + Cl* → TiCl4*, with no saddle by assumption", "note": "Many starts of TiCl4* fell apart as they relaxed on the learned potential PET-MAD, so the simulation lets it split and rejoin with no saddle, beside any path that has one. DFT didn't test that.", "reaction_energy_eV": {"rev-vdW-DF2": 2.29, "r²SCAN+rVV10": 2.37, "optB88-vdW": 2.17, "RPBE": 1.97}}, {"step": "TiCl4* → TiCl4(g)", "rev-vdW-DF2": [2.75, 2.75, -11.5, -6.6, -3.2], "r²SCAN+rVV10": [2.92, 2.92, -13.4, -8.1, -4.5], "optB88-vdW": [2.77, 2.77, -11.8, -6.8, -3.4], "RPBE": [1.37, 1.37, 3.1, 5.5, 7.1], "log10_prefactor": 17.6}, {"step": "Ti* → Ti(s)", "reaction_energy_eV": {"rev-vdW-DF2": 0.0, "r²SCAN+rVV10": -0.03, "optB88-vdW": -0.03, "RPBE": 0.03}}, {"step": "1/2 Ti(s) + Si* → 1/2 TiSi2(s)", "times": "2", "reaction_energy_eV": {"rev-vdW-DF2": -0.57, "r²SCAN+rVV10": -0.64, "optB88-vdW": -0.48, "RPBE": -0.68}}]}, {"dose": "Si3H8", "sum": "Si3H8(g) + 4 H* → 4 H2(g) + SiH4(g) + 2 Si*", "steps": [{"step": "Si3H8(g) → Si3H8*", "rev-vdW-DF2": [-2.64, 0.0, 4.9, 4.9, 4.8], "r²SCAN+rVV10": [-2.74, 0.0, 4.9, 4.9, 4.8], "optB88-vdW": [-2.53, 0.0, 4.9, 4.9, 4.8], "RPBE": [-1.47, 0.0, 4.9, 4.9, 4.8]}, {"step": "Si3H8* → SiH3SiH2SiH2* + H*, with no saddle by assumption", "note": "Many starts of Si3H8* fell apart as they relaxed on the learned potential PET-MAD, so the simulation lets it split and rejoin with no saddle, beside any path that has one. DFT didn't test that.", "reaction_energy_eV": {"rev-vdW-DF2": -1.97, "r²SCAN+rVV10": -2.09, "optB88-vdW": -1.71, "RPBE": -1.51}}, {"step": "SiH3SiH2SiH2* → SiH3SiH2* + SiH2*", "note": "Its top isn't a converged saddle, but is held where a learned potential's was.", "rev-vdW-DF2": [-0.8, 0.78, 4.7, 6.2, 7.2], "r²SCAN+rVV10": [-0.81, 0.79, 4.7, 6.1, 7.2], "optB88-vdW": [-0.9, 0.86, 3.9, 5.5, 6.6], "RPBE": [-0.72, 0.88, 3.7, 5.3, 6.5], "log10_prefactor": 13.0}, {"step": "SiH3SiH2* → SiH2* + SiH3*", "rev-vdW-DF2": [-1.0, 0.58, 7.2, 8.2, 8.9], "r²SCAN+rVV10": [-1.01, 0.65, 6.4, 7.6, 8.4], "optB88-vdW": [-0.93, 0.6, 7.0, 8.0, 8.8], "RPBE": [-0.76, 0.66, 6.3, 7.5, 8.3], "bonds_at_the_saddle": "Si–Si 4.28 Å", "log10_prefactor": 13.3}, {"step": "SiH2* → SiH* + H*", "times": "2", "rev-vdW-DF2": [-0.86, 0.38, 9.8, 10.5, 10.9], "r²SCAN+rVV10": [-0.9, 0.35, 10.1, 10.7, 11.1], "optB88-vdW": [-0.84, 0.41, 9.5, 10.2, 10.7], "RPBE": [-0.8, 0.33, 10.3, 10.9, 11.3], "bonds_at_the_saddle": "Si–H 2.12 Å", "log10_prefactor": 13.8}, {"step": "SiH* → Si* + H*", "times": "2", "rev-vdW-DF2": [-0.9, 0.25, 10.6, 11.0, 11.3], "r²SCAN+rVV10": [-0.99, 0.23, 10.7, 11.1, 11.4], "optB88-vdW": [-0.88, 0.27, 10.3, 10.7, 11.1], "RPBE": [-0.83, 0.26, 10.5, 10.9, 11.2], "bonds_at_the_saddle": "Si–H 2.11 Å", "log10_prefactor": 13.2}, {"step": "SiH3* + H* → SiH4*, with no saddle by assumption", "note": "Many starts of SiH4* fell apart as they relaxed on the learned potential PET-MAD, so the simulation lets it split and rejoin with no saddle, beside any path that has one. DFT didn't test that.", "reaction_energy_eV": {"rev-vdW-DF2": 1.04, "r²SCAN+rVV10": 1.08, "optB88-vdW": 1.04, "RPBE": 0.99}}, {"step": "SiH4* → SiH4(g)", "rev-vdW-DF2": [2.4, 2.4, -8.9, -4.5, -1.4], "r²SCAN+rVV10": [2.57, 2.57, -10.7, -6.0, -2.7], "optB88-vdW": [2.27, 2.27, -7.5, -3.3, -0.4], "RPBE": [1.66, 1.66, -0.9, 2.1, 4.2], "log10_prefactor": 16.6}, {"step": "2 H* → H2*", "times": "4", "rev-vdW-DF2": [2.3, 2.41, -12.1, -7.6, -4.4], "r²SCAN+rVV10": [2.49, 2.59, -14.1, -9.2, -5.8], "optB88-vdW": [2.28, 2.4, -12.1, -7.5, -4.4], "RPBE": [2.16, 2.29, -10.9, -6.5, -3.5], "bonds_at_the_saddle": "H–H 0.84 Å", "log10_prefactor": 13.6}, {"step": "H2* → H2(g)", "times": "4", "rev-vdW-DF2": [0.38, 0.38, 10.9, 11.4, 11.8], "r²SCAN+rVV10": [0.42, 0.42, 10.5, 11.1, 11.5], "optB88-vdW": [0.36, 0.36, 11.2, 11.7, 12.0], "RPBE": [0.17, 0.17, 13.0, 13.1, 13.1], "log10_prefactor": 14.8}]}]}, "competing_reactions": {"fastest_steps_of_each_reactant_and_ligand": {"Ti(N(CH3)2)2Cl2*": [{"step": "Ti(N(CH3)2)2Cl2* → Ti(N(CH3)2)2Cl* + Cl*, with no saddle by assumption", "note": "Many starts of Ti(N(CH3)2)2Cl2* fell apart as they relaxed on the learned potential PET-MAD, so the simulation lets it split and rejoin with no saddle, beside any path that has one. DFT didn't test that.", "reaction_energy_eV": {"rev-vdW-DF2": -1.39, "r²SCAN+rVV10": -1.36, "optB88-vdW": -1.29, "RPBE": -1.27}}, {"step": "Ti(N(CH3)2)2Cl2* → Ti(CH3NCH2)(N(CH3)2)Cl2* + H*", "values": "as above"}, {"step": "Ti(N(CH3)2)2Cl2* → Ti(N(CH3)2)2Cl* + Cl*", "rev-vdW-DF2": [-1.39, 0.47, 8.1, 8.9, 9.4], "r²SCAN+rVV10": [-1.36, 0.58, 6.9, 7.8, 8.6], "optB88-vdW": [-1.29, 0.54, 7.3, 8.2, 8.9], "RPBE": [-1.27, 0.59, 6.8, 7.8, 8.5], "bonds_at_the_saddle": "Ti–Cl 3.01 Å", "log10_prefactor": 13.0}, {"step": "Ti(N(CH3)2)2Cl2* → Ti(N(CH3)2)2Cl2(g)", "rev-vdW-DF2": [3.4, 3.4, -14.3, -8.2, -3.9], "r²SCAN+rVV10": [3.68, 3.68, -17.3, -10.6, -6.0], "optB88-vdW": [3.46, 3.46, -14.9, -8.7, -4.4], "RPBE": [1.18, 1.18, 9.3, 11.3, 12.7], "log10_prefactor": 21.7}], "Si3H8*": [{"step": "Si3H8* → SiH3SiH2SiH2* + H*, with no saddle by assumption", "values": "as above"}, {"step": "Si3H8* → SiH3SiH2* + SiH3*", "note": "Its lowest proposed path had no saddle. Any further barrier is the height of a pose on that path over the lowest one.", "rev-vdW-DF2": [-2.12, 0.0, 12.5, 12.3, 12.2], "r²SCAN+rVV10": [-2.24, 0.0, 12.0, 11.9, 11.9], "optB88-vdW": [-2.01, 0.0, 11.7, 11.7, 11.7], "RPBE": [-1.74, 0.19, 9.6, 9.9, 10.2], "log10_prefactor": 12.3}, {"step": "Si3H8* → SiH3SiHSiH3* + H*", "rev-vdW-DF2": [-1.69, 0.27, 10.4, 10.9, 11.2], "r²SCAN+rVV10": [-1.8, 0.31, 10.0, 10.5, 10.9], "optB88-vdW": [-1.61, 0.26, 10.5, 11.0, 11.3], "RPBE": [-1.41, 0.29, 10.2, 10.7, 11.1], "bonds_at_the_saddle": "Si–H 2.44 Å", "log10_prefactor": 13.3}, {"step": "Si3H8* → Si3H8(g)", "rev-vdW-DF2": [2.64, 2.64, -9.7, -4.9, -1.5], "r²SCAN+rVV10": [2.74, 2.74, -10.8, -5.8, -2.3], "optB88-vdW": [2.53, 2.53, -8.5, -3.9, -0.7], "RPBE": [1.47, 1.47, 2.8, 5.4, 7.3], "log10_prefactor": 18.3}], "N(CH3)2*": [{"step": "N(CH3)2* → CH3NCH2* + H*", "rev-vdW-DF2": [-1.29, 0.78, 5.8, 7.1, 7.9], "r²SCAN+rVV10": [-1.33, 0.81, 5.5, 6.8, 7.7], "optB88-vdW": [-1.24, 0.8, 5.6, 6.8, 7.7], "RPBE": [-1.05, 0.86, 4.9, 6.3, 7.3], "bonds_at_the_saddle": "C–H 1.84 Å", "log10_prefactor": 13.9}]}, "the_precursor_alone": {"about": "One dose and purge of the precursor on the clean face at 400 °C, in rev-vdW-DF2's simulation.", "gases_given_off_less_taken_up_per_nm2": {"CH3NCH2(g)": 12, "H2(g)": 6.6, "Ti(N(CH3)2)2Cl2(g)": -6.4, "TiCl4(g)": 1.6, "HCN(g)": 0.59, "TiCl3(g)": 0.082}, "left_on_each_nm2": {"Ti*": 2.6, "H*": 2.2, "TiCl3*": 2.0, "C*": 0.6, "TiCl2*": 0.091, "CH3NCH*": 0.081}, "doubt": "For its gases to leave at 400 °C, the model's crowding has to weaken their binding: HCN's by at least 1.7 eV. On a real face they may stay, or react in another way.", "one_of_its_routes": "Ti(N(CH3)2)2Cl2(g) → 2/3 TiCl3* + 1/3 Ti* + 2 CH3NCH2(g) + H2(g)", "steps": [{"step": "Ti(N(CH3)2)2Cl2(g) → Ti(N(CH3)2)2Cl2*", "values": "as above"}, {"step": "Ti(N(CH3)2)2Cl2* → Ti(CH3NCH2)(N(CH3)2)Cl2* + H*", "values": "as above"}, {"step": "Ti(CH3NCH2)(N(CH3)2)Cl2* → Ti(N(CH3)2)Cl2* + CH3NCH2*", "values": "as above"}, {"step": "Ti(N(CH3)2)Cl2* → Ti(N(CH3)2)Cl* + Cl*", "times": "1/3", "rev-vdW-DF2": [-0.49, 0.41, 8.2, 8.9, 9.5], "r²SCAN+rVV10": [-0.48, 0.45, 7.8, 8.6, 9.2], "optB88-vdW": [-0.41, 0.44, 7.9, 8.7, 9.3], "RPBE": [-0.33, 0.53, 7.0, 7.9, 8.6], "bonds_at_the_saddle": "Ti–Cl 2.96 Å", "log10_prefactor": 12.6}, {"step": "Ti(N(CH3)2)Cl2* → TiCl2* + N(CH3)2*", "times": "2/3", "values": "as above"}, {"step": "Ti(N(CH3)2)Cl* → Ti(N(CH3)2)* + Cl*", "times": "1/3", "rev-vdW-DF2": [-0.39, 0.41, 8.3, 9.0, 9.5], "r²SCAN+rVV10": [-0.36, 0.45, 7.8, 8.7, 9.3], "optB88-vdW": [-0.31, 0.41, 8.3, 9.1, 9.6], "RPBE": [-0.14, 0.46, 7.7, 8.5, 9.1], "bonds_at_the_saddle": "Ti–Cl 2.90 Å", "log10_prefactor": 12.6}, {"step": "TiCl2* + Cl* → TiCl3*", "times": "2/3", "values": "as above"}, {"step": "Ti(N(CH3)2)* → Ti(CH3NCH2)* + H*", "rev-vdW-DF2": [-1.59, 0.01, 13.0, 13.1, 13.1], "r²SCAN+rVV10": [-1.66, 0.02, 13.0, 13.1, 13.1], "optB88-vdW": [-1.55, 0.04, 13.0, 13.1, 13.1], "RPBE": [-1.38, 0.1, 12.7, 12.7, 12.8], "bonds_at_the_saddle": "C–H 1.39 Å", "log10_prefactor": 13.2}, {"step": "Ti(CH3NCH2)* → Ti* + CH3NCH2*", "rev-vdW-DF2": [0.24, 0.64, 6.2, 7.4, 8.2], "r²SCAN+rVV10": [0.26, 0.71, 5.5, 6.7, 7.7], "optB88-vdW": [0.29, 0.66, 5.9, 7.1, 8.0], "RPBE": [0.44, 0.72, 5.3, 6.6, 7.6], "bonds_at_the_saddle": "Ti–N 3.95 Å", "log10_prefactor": 13.0}, {"step": "Ti* + N(CH3)2* → Ti(N(CH3)2)*", "times": "2/3", "rev-vdW-DF2": [0.06, 0.7, 5.7, 7.1, 8.0], "r²SCAN+rVV10": [0.08, 0.79, 4.8, 6.3, 7.4], "optB88-vdW": [0.02, 0.62, 6.6, 7.8, 8.6], "RPBE": [-0.11, 0.44, 8.5, 9.4, 10.0], "bonds_at_the_saddle": "Ti–N 3.44 Å", "log10_prefactor": 13.3}, {"step": "CH3NCH2* → CH3NCH2(g)", "times": "2", "values": "as above"}, {"step": "2 H* → H2*", "values": "as above"}, {"step": "H2* → H2(g)", "values": "as above"}]}, "by_thermodynamics": {"about": "Each reactant's most favourable overall reaction by itself or with the film, whatever its rate, among the calculated solids and this network's gases, by rev-vdW-DF2's free energy at 300 °C.", "Ti(N(CH3)2)2Cl2": {"reaction": "48/5 Ti5Si3(s) + Ti(N(CH3)2)2Cl2(g) → 36/5 Ti5Si4(s) + TiCl2(s) + 6 TiH2(s) + 4 TiC(s) + 2 TiN(s)", "electronic energy, and free energy at 200, 300 and 400 °C with each gas at 1 bar, in eV": {"rev-vdW-DF2": [-14.68, -13.36, -12.89, -12.42], "r²SCAN+rVV10": [-15.17, -13.86, -13.39, -12.91], "optB88-vdW": [-15.42, -14.11, -13.64, -13.16], "RPBE": [-8.18, -6.87, -6.4, -5.92]}, "agreement": "The functionals agree on the sign at 300 °C, where they differ by up to 7.24 eV, or 63% of its mean size."}, "Si3H8": {"reaction": "31/5 Ti5Si3(s) + Si3H8(g) → 27/5 Ti5Si4(s) + 4 TiH2(s)", "electronic energy, and free energy at 200, 300 and 400 °C with each gas at 1 bar, in eV": {"rev-vdW-DF2": [-7.47, -5.71, -5.37, -5.02], "r²SCAN+rVV10": [-7.62, -5.86, -5.52, -5.17], "optB88-vdW": [-7.31, -5.55, -5.21, -4.86], "RPBE": [-4.92, -3.16, -2.82, -2.47]}, "agreement": "The functionals agree on the sign at 300 °C, where they differ by up to 2.70 eV, or 57% of its mean size."}}, "decomposition_in_the_gas": {"method": "Single points in Gaussian bases in our DFT code, on PBE0-D3(BJ) structures, for the single steps that a search with the learned potential OrbMol-v2 found likeliest. Saddles have transition-state theory's rates, and bonds that break without one a ceiling, from rejoining at every collision. The rates are for 10 Pa of the vapour in 100 Pa of N2, and are forward ones alone, so less is lost where the products rejoin. Surfaces, chains and routes of several steps aren't counted, and can be far faster. Against 5 measured rates of silanes' and aluminium alkyls' eliminations at high pressure, the rates were off by a mean factor of 18.1 in ωB97M-V, 19.8 in PBE0-D3(BJ) and 86.0 in r²SCAN-D4. As free-energy barriers, in ωB97M-V, 8 differences between them of over 0.2 eV (0.68 on average) were 29% off, and 100% had the right sign. So ωB97M-V missed our pass mark (tenfold, with differences under 50% off and 85% right in sign). No transition metal's rate was checked, nor the slowing at low pressure. These rates aren't in the simulation.", "Ti(N(CH3)2)2Cl2": {"fastest_at_400_°C": "Ti(N(CH3)2)2Cl2 → Ti(CH3NCH2)Cl2 + HN(CH3)2", "log10 of the calculated channels' forward rate per second at 200, 300 and 400 °C": {"ωB97M-V": [-5.5, -2.4, -0.1], "PBE0-D3(BJ)": [-4.7, -1.2, 0.9], "r²SCAN-D4": [-6.1, -1.7, 0.5], "ωB97M(2)": [-5.4, -2.3, -0.1], "CCSD(T)": [-5.7, -2.2, 0.0]}}, "Si3H8": {"fastest_at_400_°C": "Si3H8 → SiH3SiH + SiH4", "log10 of a ceiling on the calculated channels' forward rate per second at 200, 300 and 400 °C": {"ωB97M-V": [-6.4, -2.3, 0.6], "PBE0-D3(BJ)": [-8.8, -4.2, -1.2], "r²SCAN-D4": [-8.9, -4.2, -1.1], "ωB97M(2)": [-6.9, -2.7, 0.2], "CCSD(T)": [-7.0, -2.7, 0.2]}}}}, "simulated_growth": {"about": "Simulated every 25 °C. Growth is the metal's atoms a nm² in the last cycle, and counts from 0.15. That deposit may then still be changing, by tenfold or more. What one reactant deposits otherwise is named at about that share, and etching is a net loss of the metal. Such rates assume an endless supply of gas. Self-limited growth needn't be saturated, since the cycle may clear the residues that stop a reactant by itself. A window is where growth is self-limited, the metal's share of the deposit is within 9 at.% of the film's, the precursor doesn't go on depositing with its residues, and no foreign solid is named. One is named only if it's favoured at the end of every dose (in unlimited growth, of the precursor's), among the elements and the incomplete set of compounds, nearly all binary, that were calculated. The face also has to hold over one atom a nm² of each of its foreign elements, even if only in whole ligands, so a solid may be favoured within a window too. Of several, the one that gains most for each of its atoms is named, though another may be more stable. Wherever growth passed those tests as self-limited, up to five cycles were also run with the precursor's dose 100 times as long, and likewise with that of any co-reactant with Al or Zn. The precursor's part of a deposit is its metal, and that co-reactant's is all the rest. Unless that part was then under 4.5 atoms a nm², or under 7.5 times the usual growth, whole runs followed with the dose 10 and 100 times as long, and one that swings gives its mean. A rise from one length to the next is steep if each usual dose's length adds over 0.15 atoms a nm², and over a quarter of the usual growth. Growth doesn't count as self-limited where that part passes 45 atoms a nm² (80 for the precursor on a metal, with a co-reactant of Si or B, or with one of Al or Zn where the precursor alone deposits under 0.15) with or after a steep rise, even if it then levels off. Where the hundredfold dose gave under 45, but over 13.5 and over 22.5 times the usual growth, a dose 1,000 times as long was run too, which counts only if its own rise is steep. All those runs start from the clean face, which a longer dose can poison sooner, so a rise can be missed. The amounts are given up to 400 °C, and not for the further runs. All four functionals put every checked deposition from a halide, a carbonyl or RuO4 too far uphill, by about half of its enthalpy's mean size, so a lack of growth, or etching, may be false even where they agree.", "doubt": "Any metal from the precursor by itself grows at this compound face's rates, though it would soon cover the face, so such growth may be false. The precursor's carbon has no sink in the model's main runs, so any that stays shuts the face, and limits the growth by assumption. A lack of deposition by the precursor alone, or a window's upper end, is therefore no sign that it's stable. In the other limit, if its carbon can also become graphite with no barrier, which may be too easy, the precursor alone first goes on depositing at 300 °C in rev-vdW-DF2. Only bare C atoms and chains become graphite, so any other fragments can jam the face, and delay that by over 100 K.", "rev-vdW-DF2": {"°C": [100, 150, 250, 300, 350, 400], "Ti in a cycle": [0.0055, 0, 0, 0], "Si in a cycle": [0.0051, 0.0096, 0.047, 0.38, 0.23, 0, 0], "Ti from the precursor alone, with no sink for its carbon": [0, 0, 0, 0.063, 0.15, 0], "the same if its residues can form solids": [0, 0, 0, 0.063, 0.56, 1.9], "Ti from the precursor alone, if its residues can form solids, and its carbon graphite, with no barrier": [0, 0, 0, 0.063, 0.56, 1.9], "still_changing_in_the_last_cycle": "125 and 275 to 325 °C", "earlier_cycles_that_did_grow_where_the_last_doesn't,_if_ten_or_more": {"300 °C": 69, "325 °C": 18}, "C left in broken ligands by its first dose": [5.0, 5.0, 4.9, 2.6, 1.5, 0.84, 0.78]}, "r²SCAN+rVV10": {"°C": [100, 150, 250, 300, 350, 400], "Ti in a cycle": [0, 0, 0], "Si in a cycle": [0, 0], "Ti from the precursor alone, with no sink for its carbon": [0, 0, 0, 0, 0.059, 0], "the same if its residues can form solids": [0, 0, 0, 0, 0.059], "Ti from the precursor alone, if its residues can form solids, and its carbon graphite, with no barrier": [0, 0, 0, 0, 0.059], "atoms a nm² in a cycle with longer doses of Ti(N(CH3)2)2Cl2": {"275 °C, where a longer dose's amounts are still changing": {"times as long": [1, 10, 100], "Ti": [0.76, 6.5], "Si": [1.5, 13]}, "300 °C, where a longer dose's amounts are still changing": {"times as long": [1, 10, 100], "Ti": [1.1, 3.2], "Si": [2.2, 6.4]}}, "still_changing_in_the_last_cycle": "175, 225 and 325 to 350 °C", "earlier_cycles_that_did_grow_where_the_last_doesn't,_if_ten_or_more": {"200 °C": 36, "225 °C": 19, "250 °C": 14, "350 °C": 42}, "C left in broken ligands by its first dose": [3.9, 4.5, 1.6], "at_250_°C_where_the_cycles_give_no_growth": {"most_limiting_step": "TiCl2* → TiCl* + Cl*, in the dose and purge of Ti(N(CH3)2)2Cl2. Its barrier on the bare face is 0.39 eV. Made ten times faster both ways, it raises the growth a few cycles later from 0.07 to 0.34, the most of 16 tried that pile up no residue."}}, "optB88-vdW": {"°C": [100, 150, 250, 300, 350, 400], "Ti in a cycle": [0, 0, 0.025, 0.17, 0, 0], "Si in a cycle": [0, 0.0069, 0.049, 0.34, 0.38, 0, 0], "Ti from the precursor alone, with no sink for its carbon": [0, 0, 0, 0.038, 0, 0], "the same if its residues can form solids": [0, 0, 0, 0.038, 0.37, 1.7], "Ti from the precursor alone, if its residues can form solids, and its carbon graphite, with no barrier": [0, 0, 0, 0.038, 0.37, 1.7], "atoms a nm² in a cycle with longer doses of Ti(N(CH3)2)2Cl2": {"250 °C, where a longer dose's amounts are still changing": {"times as long": [1, 10, 100], "Ti": [0.17, 0.89, 2.2], "Si": [0.34, 1.8, 4.4]}}, "still_changing_in_the_last_cycle": "275 to 325 °C", "earlier_cycles_that_did_grow_where_the_last_doesn't,_if_ten_or_more": {"325 °C": 26}, "C left in broken ligands by its first dose": [4.9, 4.7, 5.2, 2.8, 1.8, 1.2, 0.97], "at_225_°C_where_the_cycles_give_no_growth": {"left_on_each_nm2": {"Si*": 17, "H*": 3.9, "TiCl3*": 2.0, "CH3NCH*": 1.2}, "most_limiting_step": "Ti(N(CH3)2)2Cl2* → Ti(CH3NCH2)(N(CH3)2)Cl2* + H*, in the dose and purge of Ti(N(CH3)2)2Cl2. Its barrier on the bare face is 0.59 eV. Made ten times faster both ways, it raises the growth a few cycles later from 0.062 to 0.16, the most of 15 tried that pile up no residue."}}, "RPBE": {"°C": [100, 150, 250, 300, 350, 400], "Ti in a cycle": [0.0061, 0.007, 0, 0, 0.0088, 0.022], "Si in a cycle": [0.012, 0.047, 0.014, 0, 0, 0.018, 0.043], "Ti from the precursor alone, with no sink for its carbon": [0, 0, 0, 0, 0, 0.022], "the same if its residues can form solids": [0, 0, 0, 0.018, 0.02, 0.084], "Ti from the precursor alone, if its residues can form solids, and its carbon graphite, with no barrier": [0, 0, 0, 0.018, 0.02, 0.084], "still_changing_in_the_last_cycle": "200 and 450 to 525 °C", "earlier_cycles_that_did_grow_where_the_last_doesn't,_if_ten_or_more": {"125 °C": 20, "150 °C": 24, "175 °C": 15, "200 °C": 27}, "C left in broken ligands by its first dose": [2.1, 1.6, 1.9, 1.9, 1.5, 1.0, 0.98], "at_400_°C_where_the_cycles_give_no_growth": {"left_on_each_nm2": {"Si*": 17, "H*": 2.1, "C*": 1.1}, "most_limiting_step": "None was confirmed. Making SiCl* + Cl* → SiCl2* ten times faster both ways raises the growth a few cycles later from 0.021 to 0.034, the most of 23 tried that pile up no residue, but that gain fades. No other step was followed so long."}}, "rev-vdW-DF2, if every adsorbate crowds every other": {"50 °C": "no growth of Ti5Si3, with solid TiH2 favoured", "75 to 100 °C": "no growth of Ti5Si3, with solid TiC favoured", "125 to 150 °C": "no growth of Ti5Si3", "175 to 200 °C": "self-limited growth, off the film's composition", "225 to 425 °C": "no growth of Ti5Si3", "450 to 550 °C": "no growth of Ti5Si3; the precursor by itself deposits more if its residues can form Ti8C5", "575 to 600 °C": "no growth of Ti5Si3, with solid SiC favoured; the precursor by itself deposits more if its residues can form Ti8C5", "625 to 650 °C": "no growth of Ti5Si3, with solid SiC favoured; the precursor by itself deposits more if its residues can form Ti2C"}, "rev-vdW-DF2, if a metal atom can join or leave the film with one halogen, as at a kink": {"50 to 100 °C": "no growth of Ti5Si3, with solid TiH2 favoured", "125 to 225 °C": "no growth of Ti5Si3", "250 to 275 °C": "self-limited growth, off the film's composition", "300 to 325 °C": "no growth of Ti5Si3, with solid SiC favoured", "350 to 475 °C": "no growth of Ti5Si3, with solid SiC favoured; the precursor by itself deposits more if its residues can form Ti8C5", "500 °C": "no growth of Ti5Si3, with solid SiC favoured; the precursor by itself deposits more if its residues can form TiC", "525 to 650 °C": "no growth of Ti5Si3, with solid SiC favoured"}}, "one_simulated_cycle": {"about": "Cycle 100 of rev-vdW-DF2's simulation at 250 °C, on each nm². Only the largest amounts are given.", "doses": [{"dose": "Ti(N(CH3)2)2Cl2", "gases_given_off_less_taken_up": {"CH3NCH2(g)": 0.58, "Ti(N(CH3)2)2Cl2(g)": -0.31, "H2(g)": 0.16, "TiCl4(g)": 0.11, "SiH4(g)": 0.0087}, "left_after_its_purge": {"Si*": 16, "H*": 3.9, "TiCl3*": 2.4, "CH3NCH*": 0.57, "CH2*": 0.26}, "change_in_solids": {"TiSi2(s)": 0.15}}, {"dose": "Si3H8", "gases_given_off_less_taken_up": {"H2(g)": 0.43, "SiH4(g)": 0.27, "Si3H8(g)": -0.27, "SiH3Cl(g)": 0.1, "SiH2Cl2(g)": 0.023, "SiH3N(CH3)2(g)": 0.022, "Ti(N(CH3)2)2Cl2(g)": 0.01}, "left_after_its_purge": {"Si*": 17, "H*": 3.8, "TiCl3*": 2.4, "CH3NCH*": 0.57, "CH2*": 0.26}, "change_in_solids": {"TiSi2(s)": 0.04}}]}, "simulated_window_up_to_400_°C": {"rev-vdW-DF2": "none", "r²SCAN+rVV10": "none", "optB88-vdW": "none", "RPBE": "none", "agreement": "No functional has one.", "rev-vdW-DF2, if every adsorbate crowds every other": "none", "rev-vdW-DF2, if the steps whose tops weren't found have no barrier": "none", "rev-vdW-DF2, if a metal atom can join or leave the film with one halogen, as at a kink": "none", "self-limited growth, without the window's other conditions": {"rev-vdW-DF2": "none", "r²SCAN+rVV10": "275 to 300 °C", "optB88-vdW": "250 °C", "RPBE": "none"}}}